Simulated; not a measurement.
{"molecule": "HfMeF", "what": "The cross section and rate for the ionisation of fluoro(methyl)hafnium by electrons, with its polarisability, in the gas", "formula": "CH3FHf", "ligands": {"Me": "methyl"}, "about": "Each species is calculated as one molecule in vacuum, in its lowest form found. Molecules are chosen to fill series, and some have never been made.", "series": ["The ions of MMeF, in the gas", "The ions of HfFX, in the gas", "The ions of HfMeX, in the gas", "The ions of HfMe₂₋ₙFₙ, in the gas", "The ions of HfMeFₙ, in the gas"], "method": {"structure": "The lowest form found of the neutral, a singlet, from starts that the learned potential OrbMol-v2 proposed. It was relaxed in ωB97X-D3(BJ), in PySCF.", "cross_section": "The binary-encounter-Bethe (BEB) model of Kim and Rudd (Phys. Rev. A 50, 3954), a formula with no fitted constant, on the binding and kinetic energies of Hartree–Fock orbitals from PySCF 2.15.1. Those are in def2-TZVP. The level with the largest share (100%) of the orbital that ωB97X-D3(BJ)'s ion lacks is moved to ωB97M-V's vertical ionisation energy, as is any that lies above that, and the others keep Hartree–Fock's energies, which are often too deep. The rates depend strongly on those levels, so they're rougher than the peak. It's the total over all the ions that a collision gives, but leaves out excitation followed by autoionisation. Orbitals of like energies are listed together. Atoms beyond Ne have that basis uncontracted, and SBKJC core potentials, after Huo and Kim (Chem. Phys. Lett. 319, 576). Ionisation from those cores is left out.", "on_G₀W₀'s_levels": "The same sum, on ωB97X-D3(BJ)'s orbitals in that basis, with their binding energies from PySCF's G₀W₀ (density-fitted, by analytic continuation), and with no level moved. Each estimates a band of the photoelectron spectrum, without spin–orbit coupling, though beyond about 20 eV a real band often breaks up into satellites. Levels that DFT puts deeper than 40 eV only keep DFT's energies, and are marked so. A level's make-up is Löwdin's, in the free atoms' orbitals.", "dipole_and_polarisability": "ωB97M-V without its VV10 term, in PySCF, with all electrons in x2c-TZVPPall and diffuse functions. The polarisability is the electronic part alone, from the dipole in small static fields."}, "checks_against_measurements": ["On 1 measured peak cross section of a transition metal's compound, BEB on Hartree–Fock's levels is off by 0.30 Å² (2.0%), but that is too few to judge. BEB on G₀W₀'s levels is off by 9.7%.", "The rates, and the cross sections away from the peak, aren't checked.", "On 23 measured first photoelectron bands of transition metals' compounds (mostly closed shells), G₀W₀ is off by a mean of 0.25 eV (2.6%) and at most 0.7 eV, which passes the limit of 5% that was set beforehand. Their deeper levels aren't checked.", "On 16 measured polarisabilities (of hydrides, halides, three metallocenes and OsO4), ωB97M-V is off by a mean of 0.31 Å³ (3.6%), which passes the limit of 6% that was set beforehand, as do its trends. It had no case like this one, so this counts as unchecked."], "vertical_ionisation_energy_eV": {"ωB97M-V": 7.21, "PBE0-D3(BJ)": 6.99, "r²SCAN-D4": 7.04, "B2GP-PLYP-D3(BJ)": 7.11, "CCSD(T)": 7.31}, "Hartree–Fock_orbitals_[binding_eV,kinetic_eV,electrons]": [[6.9, 16.9, 2, "moved to the ionisation energy"], [11.4, 30.9, 2], [15.1, 25.5, 4], [17.1, 79.0, 4], [17.8, 82.2, 2], [25.1, 33.2, 2], [40.8, 100.2, 2], [45.8, 43.7, 4], [47.0, 50.3, 2], [82.7, 33.2, 2], [304.7, 435.9, 2], [714.7, 1013.4, 2]], "BEB_cross_section_Å²": {"8 eV": 0.335, "10 eV": 1.17, "12 eV": 1.92, "15 eV": 2.96, "20 eV": 4.79, "30 eV": 7.14, "50 eV": 8.73, "70 eV": 8.99, "100 eV": 8.63, "200 eV": 6.83, "500 eV": 4.05, "1000 eV": 2.47}, "its_peak": {"eV": 68, "Å²": 8.99}, "BEB_rate_coefficient_for_Maxwellian_electrons_m³_per_s": {"kT = 2 eV": {"value": 1.2e-15, "with_the_methods'_highest_and_lowest_ionisation_energies": [1.1e-15, 1.4e-15]}, "kT = 3 eV": {"value": 5.4e-15, "with_the_methods'_highest_and_lowest_ionisation_energies": [5.1e-15, 6.1e-15]}, "kT = 5 eV": {"value": 2.2e-14, "with_the_methods'_highest_and_lowest_ionisation_energies": [2.1e-14, 2.4e-14]}, "kT = 10 eV": {"value": 8.2e-14, "with_the_methods'_highest_and_lowest_ionisation_energies": [8e-14, 8.6e-14]}}, "on_G₀W₀'s_levels": {"G₀W₀_levels_[binding_eV,kinetic_eV,electrons,make-up]": [[7.0, 18.9, 2, "60% Hf 6s, 31% Hf 5d"], [10.6, 31.6, 2, "68% C 2p"], [14.2, 26.4, 2, "56% C 2p, 37% H 1s"], [14.2, 31.4, 2, "53% C 2p, 34% H 1s"], [14.9, 77.6, 4, "88% F 2p"], [15.5, 80.4, 2, "85% F 2p"], [22.0, 33.9, 2, "51% C 2s, 40% H 1s"], [35.1, 106.6, 2, "86% F 2s"], [42.0, 44.2, 6, "96% Hf 5p", "DFT's"], [74.2, 33.7, 2, "98% Hf 5s", "DFT's"], [278.8, 435.5, 2, "99% C 1s", "DFT's"], [673.3, 1012.9, 2, "100% F 1s", "DFT's"]], "BEB_cross_section_Å²": {"8 eV": 0.437, "10 eV": 1.27, "12 eV": 2.11, "15 eV": 3.29, "20 eV": 5.44, "30 eV": 8.03, "50 eV": 9.77, "70 eV": 10.0, "100 eV": 9.62, "200 eV": 7.59, "500 eV": 4.49, "1000 eV": 2.74}, "its_peak": {"eV": 67, "Å²": 10.0}, "BEB_rate_coefficient_for_Maxwellian_electrons_m³_per_s": {"kT = 2 eV": 1.3e-15, "kT = 3 eV": 6.1e-15, "kT = 5 eV": 2.5e-14, "kT = 10 eV": 9.2e-14}, "agreement": "Its first level, at 6.99 eV, is 2% below ωB97M-V's vertical ionisation energy without its spin–orbit shift. Its peak is 12% above that on Hartree–Fock's levels, and its rate at kT = 3 eV is 13% above theirs."}, "in_ωB97M-V": {"dipole_moment_D": 1.51, "mean_polarisability_Å³": 12.8}, "atoms_in_ωB97X-D3(BJ)_Å": "Hf 0.000 0.000 0.000; C -1.241 1.628 0.703; H -1.870 1.906 -0.161; H -0.548 2.467 0.889; H -1.887 1.517 1.575; F 0.055 -1.683 0.868", "run_times": ["ωB97X-D3(BJ) relaxations of a neutral species, with its vibrations, and its single points in four functionals and with spin–orbit coupling, and its ions at that structure, its Hartree–Fock orbitals and its dipole in small fields, in PySCF (6 atoms): 829 s on 4 vCPUs (AMD EPYC).", "a repeat of a neutral's Hartree–Fock orbitals, in PySCF (6 atoms): 10 s on 16 vCPUs (AMD EPYC).", "ωB97X-D3(BJ) single points of a neutral and its cation, with the neutral's Hartree–Fock orbitals and G0W0 levels, in PySCF (6 atoms): 44 s on 4 vCPUs (AMD EPYC)."]}